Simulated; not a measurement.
{"formula": "Bi2CuRhO6", "space_group": "P2_1/c", "property": "magnetic ground state among collinear orders", "method": {"name": "r²SCAN", "program": "dft", "known_error": "On oxides and halides that come out as metals without a U in our tests, it told rightly whether a magnet has a net moment or is an antiferromagnet in 25 of 44, and gave moments to 32 of 38 that have no magnetic order. Its competing phases and elements may have used any of our builds. Put on one zero, their energies agreed within 0.13 meV per atom in nine of ten, but about one magnetic run in fifty ended in another state."}, "notes": ["The moments are spins alone, and a site's is that within a sphere whose radius is about 0.4 of its atom's shortest bond.", "A label such as O1 counts that element's sites, in the structure's order.", "The values with spin–orbit coupling rest on a further run, with no atom moved and the spins started along c. All the others leave it out.", "r²SCAN binds monovalent Cu in oxides too weakly against divalent Cu and the metal, by about 0.1 eV for each Cu atom in our test against measurement. So it makes Cu₂O unstable against CuO and Cu, though the real one is stable.", "Without a U, r²SCAN can turn an insulating oxide or halide with moments into a metal.", "r²SCAN can give a metal moments that are too large, or that the real one lacks, and can choose the wrong order."], "caution": "Some of these results are doubtful; see the notes after them.", "values": {"magnetic_order": "antiferromagnetic", "kind_of_order_is_decided_in_this_method": true, "net_moment_μB_per_formula_unit": 0.0, "site_moments_μB": {"Cu": [0.56, -0.56, 0.53, -0.53], "Rh": [0.26, -0.26, 0.2, -0.2], "O1": [0.06, -0.06], "O2": [0.03, -0.03], "O3": [0.06, -0.06, 0.0]}, "with_spin_orbit": {"sizes_of_spin_moments_μB": {"Cu": 0.55, "Rh": 0.2}}, "without_it_on_the_same_k_points": {"sizes_of_spin_moments_μB": {"Cu": 0.55, "Rh": 0.23}}, "list_of_orders": [{"order": "the ground state's order (spins opposed in half of the Cu–Rh pairs at 3.84 Å, half at 4.23 Å and half of the Cu–Cu pairs at 5.71 Å)", "energy_meV_per_magnetic_atom": -14.2}, {"order": "parallel spins", "energy_meV_per_magnetic_atom": -5.0}, {"order": "spins opposed in all of the Cu–Cu pairs at 5.71 Å (0.1 μB on Rh)", "energy_meV_per_magnetic_atom": -0.4}, {"order": "parallel spins (0.1 μB on Rh)", "energy_meV_per_magnetic_atom": 0}]}, "structure": {"cell": {"a": 5.378, "b": 5.468, "c": 10.022, "beta": 122.32}, "sites": [["Bi", "4e", 0.2132, 0.0538, 0.7217], ["Cu", "2a", 0, 0, 0], ["Rh", "2d", 0.5, 0, 0.5], ["O", "4e", 0.1574, 0.1905, 0.4801], ["O", "4e", 0.2215, 0.7141, 0.4306], ["O", "4e", 0.3748, 0.0495, 0.2752]], "relaxed_in": "r²SCAN", "starting_structure": "a calculated one from the Alexandria database"}, "ground_state": {"method": "r²SCAN", "program": "dft", "energy_above_hull_meV_per_atom": 85}, "notes_on_the_results": {"notes": ["By their coarse meshes of k-points, the list's energies can be several meV off.", "The crystal's relaxation moved far from the starting structure.", "Spins are opposed in all of the Cu–Cu pairs at 5.38 Å and in all at 5.47 Å. The spins form alternating (1 1 −1) layers, 3.8 Å apart. The pairs that O bridges at over 140° are Cu–O–Rh at 3.84 Å (142 to 149°) and 4.23 Å (148°), half opposed.", "This is the lowest state found from 27 collinear starts. The list's distances and energies, per Cu, are from rougher runs with fewer k-points, on one structure close to the final one. With the two compared states relaxed and with the full k-points, this state lies 9.6 meV per Cu below parallel spins."]}}